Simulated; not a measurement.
{"formula": "RbH2PO2", "space_group": "Pnma", "property": "point defect", "of": {"defect": "S on O's site"}, "method": {"name": "r²SCAN supercell at one k-point, searched from several starting structures in PBEsol, corrected for its size, and set against HSE06's band edges", "program": "VASP 6.6.1, with our DFT code for the band edges and the permittivity, and pydefect 0.10.1 for the correction"}, "notes": ["Charges from +2 to −2 were calculated, in a supercell of 48 atoms whose images lie 9.9 Å apart. There, at one mean-value k-point, away from Γ, VASP relaxed 16 defect structures with PBEsol, and then, with r²SCAN, the best at each charge that the defect held. A relaxation stops, often at its first step in the second functional, once it is predicted to gain under 4 meV more in the first or 8 meV in the second, and that gain is counted. One that runs out of steps may have up to 50 meV left. The size correction (after Kumagai and Oba) uses a static permittivity of 4.4 to 4.8 by axis.", "An electron that might trap itself beside it wasn't sought. Only the nearest neighbours are listed, so longer bonds may be left out.", "The remaining notes are on the crystal's structure and ground state.", "The gap in r²SCAN is typically 20 to 30% too narrow, by our tests."], "caution": "Some of these results are doubtful; see the notes after them.", "structure": {"cell": {"a": 7.887, "b": 6.444, "c": 7.528}, "sites": [["Rb", "4c", 0.1293, 0.25, 0.1394], ["H", "4c", -0.0177, 0.25, 0.5547], ["H", "4c", 0.2613, 0.25, 0.5509], ["P", "4c", 0.1232, 0.25, 0.6725], ["O", "8d", 0.1251, 0.0492, 0.7746]], "relaxed_in": "r²SCAN", "starting_structure": "a measured one from the Crystallography Open Database"}, "values": {"stable_charges": null, "transition_levels": null, "formation_energy_with_fermi_level_at_valence_band_top_eV": null, "formation_energy_with_fermi_level_in_mid_gap_eV": null}, "ground_state": {"method": "r²SCAN", "program": "our DFT code", "energy_above_hull_meV_per_atom": 37, "magnetic_order": "none"}, "notes_on_the_results": {"notes": ["The band edges are HSE06's, by our DFT code, 6.8 eV apart. Aligned by the mean electrostatic potential, HSE06's valence-band top lies 0.68 eV below r²SCAN's, and its conduction-band bottom 0.31 eV above r²SCAN's, whose gap is 5.79 eV with the supercell's settings. Unless it is said below, a deep level stays put while those edges move, so its depth changes by that edge's shift.", "The defect's levels aren't settled, since at a charge of +2 and +1 the whole cell rearranged. Started from the same rearrangement, the perfect supercell gains nothing that matters in PBEsol, so the rearrangement is the defect's own, and reaches too far for this cell.", "The study goes on without counting those runs of the defect, so none of the numbers below is settled. That leaves no calculated state at a charge of +2, though one there may be stable. It may lie far lower, so any formation energy below may be far too high, and any charge beyond those that were calculated is a guess. As the Fermi level rises through the gap, the defect's charge goes from +1 to 0, then −2. (+1/0) lies 1.63 eV above the valence-band top and 5.16 eV below the conduction-band bottom: its hole traps itself on a single S (one with 1 P and 3 Rb neighbours). That comes from the closed shell's own orbital, counted from the band edge, which avoids the self-interaction that spreads such a carrier. This level moves with that edge, so HSE06's shift is no part of its depth. (0/−2) lies 5.92 eV above the valence-band top and 0.86 eV below the conduction-band bottom. It takes more than one electron at once (negative U), and there the charge −1 lies 0.43 eV higher.", "At a charge of 0, it has 1 P at 1.96 Å, where O had 1 P at 1.51 Å. At a charge of −2, it has 1 P at 2.09 Å, where O had 1 P at 1.51 Å, and lies 0.7 Å off the site, and one H atom has moved 1.7 Å off its site. At a charge of +1 the defect has the trapped hole. 65% of its orbital is on one S, with 22% on one O nearby. The S's bond to P, of 1.96 Å, lengthens by 0.07 Å, and its 3 bonds to Rb, of 3.16 to 3.27 Å, lengthen by between 0.04 and 0.47 Å. The S moves 0.99 Å relative to those neighbours.", "Formation energy, not settled: 0.39 eV with the Fermi level in mid-gap (−1.24 eV at the valence-band top and −1.34 eV at the conduction-band bottom), with chemical potentials, counted from the elements at 0 K, of −0.93 eV for S and −3.41 eV for O, in equilibrium with solid PH₃ from our own calculations, solid Rb₂HPO₃ (structure by analogy), solid RbH₂PO₄ from the Materials Project, solid RbPO₃ from the Materials Project and solid Rb₄P₂S₆ from the Materials Project. By these energies the crystal can't form from H₂ and O₂ at 1000 K and 1 bar (−0.71 eV for H and −1.10 eV for O), so, of the growths that its competing phases allow, the one that needs the least of those gases is taken, whether or not it is the best. Where the energy is below zero, the defect would form until it had moved the Fermi level. These energies put the crystal 37 meV per atom above its competing phases of other formulas, so it is taken as level with them, which narrows the chemical potentials' range or fixes them.", "At a charge of +1 the defect can capture an electron from the conduction-band bottom, which frees 5.16 eV. Its luminescence isn't settled, since its levels aren't, so these numbers are only for information. The atoms then move, by 8.4 amu^½ Å in mass-weighted distance, and give 1.46 eV to phonons, so the emission peaks at 3.69 eV. Of that relaxation, 0.45 eV is the correction for the cell's size, mostly for the ions' polarisation beyond it. The motion and its forces are only those within the cell. By the forces that set off that motion, the phonons' mean energy is 60 meV, and so the Huang–Rhys factor is 24. That makes the band 0.70 eV wide at half its height in the cold, and 0.77 eV at 300 K. The two states' parabolas cross 2.3 eV up, which is the classical barrier to capture without light. Any error in HSE06's gap passes into these energies.", "At a charge of +2, +1 and −2 at least one starting structure didn't settle, or rearranged the whole cell, and is left out.", "These further numbers aren't settled. States at a charge of +2 and +1 aren't counted, since the whole cell rearranged. If they are counted, then by r²SCAN's own states, at +2, +1, 0, −1 and −2, without the trapped one, (+2/0) lies 1.82 eV above the valence-band top, and the uncounted state at a charge of +1 misses being stable by 0.94 eV."], "on_the_method": {"known_error": "This sort of defect wasn't checked systematically, but donors' levels deeper than 0.1 eV were 0.4 eV from measured ones on average, and anion vacancies' 0.6 eV; formation energies were 0.5 eV off for Schottky and Frenkel pairs, nearly all in halides, and a like calculation of neutral oxygen vacancies was 0.8 eV off."}}, "run_times": {"this_property": ["Our DFT code, r²SCAN single point (24 atoms, 36 k-points): 13 s on 4 vCPUs (Intel Xeon).", "Our DFT code, HSE06 single point with band energies (24 atoms, 3×3×3 k-mesh, bands at 5 k-points): 2.6 min on 16 vCPUs (Intel Xeon).", "Our DFT code, r²SCAN single point with band energies (24 atoms, 54 k-points, bands at 4 k-points): 18 s on 4 vCPUs (Intel Xeon).", "Our DFT code, r²SCAN DFPT Γ-point phonons, permittivity and Born charges with their ground state (24 atoms, 36 k-points, further k-points of its own for the field's response): 31 s on 16 vCPUs (AMD EPYC).", "pydefect, finite-size charge corrections, 23 runs: 1 to 4 s each on 4 vCPUs (AMD EPYC), summing to 51 s.", "Its runs, timed or not, include those on the perfect crystal, and any on an element, but not those behind its hull of competing phases."]}}